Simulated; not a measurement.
{"formula": "C30H30CoN4O10", "space_group": "P-1", "property": "magnetic ground state among collinear orders", "method": {"name": "r²SCAN+rVV10", "program": "dft", "known_error": "On insulators without a U in our tests, it told rightly whether a magnet has a net moment or is an antiferromagnet in 124 of 135, missed measured ordered moments by 0.4 μB on average, and gave an order to 9 of 22 that really have none. Its competing phases and elements may have used any of our builds. Put on one zero, their energies agreed within 0.13 meV per atom in nine of ten, but about one magnetic run in fifty ended in another state."}, "notes": ["The moments are spins alone, and a site's is that within a sphere whose radius is about 0.4 of its atom's shortest bond.", "A label such as O1 counts that element's sites, in the structure's order.", "Without a U, the gap in r²SCAN+rVV10 of a compound with moments on an open d shell can be several times too narrow."], "caution": "Some of these results are doubtful; see the notes after them.", "values": {"magnetic_order": "ferromagnetic", "kind_of_order_is_decided_in_this_method": false, "net_moment_μB_per_formula_unit": 3.0, "magnetisation_T": 0.051, "site_moments_μB": {"Co": 2.53, "O1": 0.04, "O4": 0.03}, "list_of_orders": [{"order": "spins opposed in all of the Co–Co pairs at 8.08 Å, all at 9.10 Å and none at 9.54 Å", "energy_meV_per_magnetic_atom": -0.1}, {"order": "spins opposed in none of the Co–Co pairs at 8.08 Å, all at 9.10 Å and none at 9.54 Å", "energy_meV_per_magnetic_atom": -0.1}, {"order": "spins opposed in all of the Co–Co pairs at 8.08 Å, all at 9.10 Å and all at 9.54 Å", "energy_meV_per_magnetic_atom": 0.0}, {"order": "spins opposed in none of the Co–Co pairs at 8.08 Å, all at 9.10 Å and all at 9.54 Å", "energy_meV_per_magnetic_atom": 0.0}, {"order": "parallel spins", "energy_meV_per_magnetic_atom": 0}]}, "structure": {"cell": {"a": 8.076, "b": 9.095, "c": 9.536, "alpha": 85.56, "beta": 81.01, "gamma": 85.16}, "sites": [["N", "2i", 0.2318, 0.1496, 0.7723], ["N", "2i", 0.2309, 0.5315, 0.01], ["H", "2i", 0.0155, 0.6492, 0.4614], ["H", "2i", 0.1273, 0.121, 0.4481], ["H", "2i", 0.1728, 0.4742, 0.6166], ["H", "2i", 0.1543, 0.8814, 0.3468], ["H", "2i", 0.1709, 0.6293, 0.0458], ["H", "2i", 0.2774, 0.4118, 0.8311], ["H", "2i", 0.2625, 0.5914, 0.2665], ["H", "2i", 0.2867, 0.8561, 0.1801], ["H", "2i", 0.3265, 0.9955, 0.2884], ["H", "2i", 0.284, 0.8292, 0.6272], ["H", "2i", 0.4425, 0.9523, 0.611], ["H", "2i", 0.3998, 0.2644, 0.9571], ["H", "2i", 0.4127, 0.4338, 0.4362], ["H", "2i", 0.4497, 0.8878, 0.874], ["H", "2i", 0.4622, 0.8066, 0.4945], ["Co", "1a", 0, 0, 0], ["C", "2i", 0.0249, 0.6738, 0.5689], ["C", "2i", 0.0476, 0.159, 0.243], ["C", "2i", 0.0446, 0.7462, 0.8482], ["C", "2i", 0.057, 0.1937, 0.3793], ["C", "2i", 0.1118, 0.5778, 0.6539], ["C", "2i", 0.1225, 0.6112, 0.7947], ["C", "2i", 0.215, 0.5106, 0.8782], ["C", "2i", 0.2289, 0.9362, 0.2554], ["C", "2i", 0.3209, 0.439, 0.1011], ["C", "2i", 0.3269, 0.4866, 0.2356], ["C", "2i", 0.4023, 0.3038, 0.0611], ["C", "2i", 0.4115, 0.3977, 0.3306], ["C", "2i", 0.42, 0.8367, 0.6035], ["C", "2i", 0.4869, 0.2173, 0.1568], ["C", "2i", 0.4918, 0.2613, 0.2935], ["O", "2i", 0.0548, 0.7835, 0.9752], ["O", "2i", 0.1064, 0.1983, 0.7192], ["O", "2i", 0.123, 0.0362, 0.1791], ["O", "2i", 0.2211, 0.0431, 0.869], ["O", "2i", 0.3713, 0.2014, 0.7356]], "relaxed_in": "r²SCAN+rVV10", "starting_structure": "a measured one from the Crystallography Open Database"}, "ground_state": {"method": "r²SCAN+rVV10", "program": "dft", "energy_above_hull_meV_per_atom": 310}, "notes_on_the_results": {"notes": ["By their coarse meshes of k-points, the list's energies can be several meV off.", "Its volume ends 6% smaller than in the measured structure from which it began. The calculation leaves out thermal and zero-point expansion.", "The magnetic order is undecided, since the lowest states are too close to rank with confidence. One of them has opposed spins and no net moment, and the values are for another. The spins lie 8.1 Å or more apart and hardly couple, so they would be paramagnetic at all but the lowest temperatures.", "No state is clearly lower than this one, of those found from nine collinear starts. The list's distances and energies, per Co, are from rougher runs with fewer k-points, on the structure relaxed from parallel spins. With the full k-points, and relaxed only where that promised a gain, the best other state lies 0.1 meV per Co lower. That is so slight that parallel spins are shown by convention. In the rougher runs, an opposed order at 0.0 meV per Co has a gap in r²SCAN+rVV10 that is 0.07 eV wider than parallel spins'. The list leaves out further states, from 0.0 up.", "Other spin states of Co were relaxed from the one that is given, of a net 3 μB per Co, with any net moment held. They kept its symmetry, so another distortion could lower them. The state of 1 μB lies 209 meV per Co higher."]}}